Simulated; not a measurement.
{"material": "Hf0.75Zr0.25O2 with Ba on 3.12% of the cation sites and compensating vacancies on 1.56% of the O sites, stress-free", "series": ["Fluorite oxides with 1 Ba on cation sites and 1 anion vacancy, in a cell of 32 formula units, stress-free: the host changes", "Hf0.75Zr0.25O2 with 1 X on cation sites and 1 anion vacancy, in a cell of 32 formula units, stress-free: the element X changes", "Hf0.75Zr0.25O2 with n Ba on cation sites and n anion vacancies, in a cell of 32 formula units, stress-free: the number n changes"], "method": "Plane-wave PAW DFT in our DFT code, with static nuclei, in a neutral periodic cell of 32 formula units, Hf23Zr8BaO63. Structures were searched with the learned potential PET-MAD, which also proposed the steps, and relaxed on r²SCAN+rVV10's forces at the k-point (¼, ¼, ¼). Values in r²SCAN, PBEsol and LDA are each relaxed again in that functional, on its own lattice, and HSE06's are single points on the r²SCAN+rVV10 structures. Energies, gaps and charges are taken on four k-points that include Γ, after a search for lower electronic states, which also tries spin in the main method, and in the others if the gap is narrow. A gap is between the last filled and the first empty level there, a defect's included. The smooth cutoff is centred at 570 eV, or 510 eV in HSE06. The cell's edges are free and its angles held. The polar phase's long axis is a, its polar and spacer layers alternate along b, and its polar axis is c. Space groups are those of the pure oxides. The starting state was tested for a plateau by relaxing its atoms further, towards 0.001 eV/Å, and then its cell if they moved, and any fall of over 0.5 meV per formula unit was kept. The reversed states and any minimum on a route weren't tested so. The cations are in one fixed quasi-random arrangement. Coordinations are Hoppe's effective ones, with their weighted bond lengths. The dopants' and vacancies' sites aren't searched again in the reversed state, so it can differ in energy. Uniform reversal is a climbing elastic band on which the rows of anions along c are held in step, as is the ions' net shift along a and b. The atoms are otherwise free. A barrier is its top over the starting state. That top wasn't tested for a second unstable direction, so a lower way may lie beside it. The polarisation is half the charge that a reversal moves along c, by Berry phases. Those phases, and the images' and the reversed state's energies, are at (¼, ¼, ¼). The steepest slope is the field along c at which the band's own path would run downhill throughout. Nothing is relaxed in a field, so it only estimates the intrinsic coercive field. Real films switch by nuclei and moving walls, at lower fields. The free path holds no atoms, and its barrier depends on the cell's size. It was searched with PET-MAD, on which its way between the saddles rests. The other methods have only the saddle that is highest in the main one.", "known_errors": ["The checks against measurements give mean differences, for r²SCAN+rVV10 unless another method is named. Our marks were set beforehand. A value's is in brackets, and changes between compositions or stresses have to be within 50% of their size, with 80% going the right way.", "The polarisation by the tetragonal route, against spontaneous ones inferred from Y-doped HfO2 films: 12% off on 3 values (mark 20%). This met our marks.", "That polarisation, against √3 times the remanent one of (111) HfO2 films with Ce, Y or Zr: 2.1 times as large on 5 values (mark 20%); the changes are 46% off; 2 of 2 go the right way. This missed our marks. A remanent value counts only the part of a film that is polar and switches.", "The steepest slope of a uniform reversal's energy against its polarisation, on the route where it's least, against the coercive fields along c of (111) HfO2 films with Ce, Y or Zr: 7.7 times as large on 5 values (mark 50%). This missed our marks. Films switch by nuclei and moving walls.", "Barriers have no measured values. Other dopants weren't checked, nor the effects of vacancies or strain.", "VASP's r²SCAN+rVV10 differs by 4% on 22 barriers (of 74 meV per formula unit on average).", "In undoped crystals, on 24 barriers (of 106 meV per formula unit on average), the differences from the RPA are 5% for r²SCAN+rVV10, 7% for r²SCAN, 5% for PBEsol, 9% for LDA and 12% for HSE06.", "The free path is searched twice, the second time harder, and the lower sound one is kept. ", "Our DFT code warns that the Berry phases' mesh is coarse, but 2×2×4 k-points changed 15 polarisations by 0.3% at most.", "Another quasi-random arrangement of the dopants changed 48 uniform barriers by 11% on average, and 37 meV per formula unit at most."], "starting_state": {"r²SCAN+rVV10": {"a_b_c_A": [5.263, 5.029, 5.08], "volume_per_cation_site_A3": 33.62, "by_element": {"Ba": {"coordination": 7.0, "bond_A": 2.593, "bader_charge_e": 1.53}, "Hf": {"coordination": 6.7, "bond_A": 2.131, "bader_charge_e": 2.73}, "Zr": {"coordination": 6.5, "bond_A": 2.137, "bader_charge_e": 2.68}, "O": {"coordination": 3.3, "bond_A": 2.132, "bader_charge_e": -1.36}}, "mean_anion_shifts_from_fluorite_A": {"tetragonal_along_a": 0.352, "polar_along_c": 0.291, "antipolar_along_c": 0.29}}, "gap_eV": {"r²SCAN+rVV10": 4.28, "HSE06": 5.36}}, "uniform_reversal": {"by the tetragonal structure": {"motion": "The threefold oxygens go back through their fluorite sites, and the same layers end polar.", "barrier_meV_per_formula_unit": {"r²SCAN+rVV10": 76.8, "r²SCAN": 73.4, "PBEsol": 69.7, "LDA": 70.1, "HSE06": 67.0}, "polarisation_uC_per_cm2": {"r²SCAN+rVV10": 48.6, "r²SCAN": 46.8, "PBEsol": 49.1, "LDA": 51.1}, "steepest_slope_as_a_field_there_and_back_MV_per_cm": {"r²SCAN+rVV10": [14.1, 7.9], "r²SCAN": [13.5, 7.8], "PBEsol": [13.1, 8.2], "LDA": [13.2, 7.3]}, "reversed_state's_energy_meV_per_formula_unit": {"r²SCAN+rVV10": 52.5, "r²SCAN": 49.0, "PBEsol": 45.7, "LDA": 48.6}, "r²SCAN+rVV10": {"band": "It began as a straight one by the undistorted tetragonal structure, since a band by way of the relaxed tetragonal minimum was higher.", "anions'_mean_travel_against_the_cations_A": 0.529, "effective_charge_of_an_anion_over_that_travel_e": -1.96, "images": {"charge_switched_uC_per_cm2": [0.0, 6.4, 13.0, 20.0, 27.3, 35.4, 45.5, 58.2, 71.4, 77.0, 84.1, 90.8, 97.2], "energy_meV_per_formula_unit": [0.0, 6.9, 24.1, 44.1, 59.8, 68.1, 70.8, 73.3, 76.7, 75.7, 68.5, 57.7, 52.5], "largest_force_left_eV_per_A": 0.06}}, "top": {"r²SCAN+rVV10": {"a_b_c_A": [5.229, 5.085, 5.091], "volume_per_cation_site_A3": 33.84, "by_element": {"Ba": {"coordination": 7.1, "bond_A": 2.549, "bader_charge_e": 1.53}, "Hf": {"coordination": 6.4, "bond_A": 2.128, "bader_charge_e": 2.73}, "Zr": {"coordination": 6.2, "bond_A": 2.127, "bader_charge_e": 2.68}, "O": {"coordination": 3.2, "bond_A": 2.131, "bader_charge_e": -1.36}}, "mean_anion_shifts_from_fluorite_A": {"tetragonal_along_a": 0.299, "polar_along_c": -0.092, "antipolar_along_c": -0.077}}, "gap_eV": {"r²SCAN+rVV10": 4.26, "HSE06": 5.38}}}, "with the layers changing roles": {"motion": "The spacer layers turn polar as the polar ones turn into spacers. Halfway is the Pbcn structure, or the tetragonal one where the antipolar shift vanishes.", "barrier_meV_per_formula_unit": {"r²SCAN+rVV10": 96.8, "r²SCAN": 70.4, "PBEsol": 93.7, "HSE06": 58.0}, "HSE06_along_the_band": {"about": "The r²SCAN+rVV10 top is image 8, where the start is 0. HSE06 was run on each inner image whose r²SCAN+rVV10 energy over the start is positive and exceeds 80% of HSE06's at that top, and its highest counts as its top. Its own path wasn't relaxed.", "energy_by_image_meV_per_formula_unit": {"2": 28.2, "3": 41.4, "4": 42.0, "5": 36.3, "6": 21.9, "7": 34.1, "8": 54.3, "9": 58.0, "10": 48.4}}, "another_way": "In r²SCAN+rVV10 this band keeps an antipolar shift halfway, as the Pbcn structure does. A second band to the same state, begun by the tetragonal structure, has a barrier of 75.6 meV per formula unit. So this route's other values aren't for the lowest way to that state.", "polarisation_uC_per_cm2": {"r²SCAN+rVV10": 48.9, "r²SCAN": 46.8, "PBEsol": 49.2, "LDA": 51.7}, "steepest_slope_as_a_field_there_and_back_MV_per_cm": {"r²SCAN+rVV10": [15.7, 13.8], "r²SCAN": [12.4, 11.1], "PBEsol": [15.4, 13.4]}, "reversed_state's_energy_meV_per_formula_unit": {"r²SCAN+rVV10": 29.2, "r²SCAN": 25.7, "PBEsol": 26.7, "LDA": 30.6}, "no_field": "In LDA the band takes another way, or is too irregular for one.", "antipolar_shift_near_halfway_A": {"r²SCAN+rVV10": 0.35, "r²SCAN": 0.36, "PBEsol": 0.35, "LDA": 0.02}, "r²SCAN+rVV10": {"anions'_mean_travel_against_the_cations_A": 0.535, "effective_charge_of_an_anion_over_that_travel_e": -1.95, "images": {"charge_switched_uC_per_cm2": [0.0, 9.7, 19.9, 29.7, 37.7, 43.3, 48.8, 52.9, 61.8, 68.9, 77.9, 88.2, 97.8], "energy_meV_per_formula_unit": [0.0, 14.1, 46.9, 72.6, 84.9, 87.8, 87.3, 89.7, 96.8, 91.7, 71.7, 42.7, 29.2], "largest_force_left_eV_per_A": 0.04}}, "top": {"r²SCAN+rVV10": {"a_b_c_A": [5.511, 5.033, 5.148], "volume_per_cation_site_A3": 35.7, "by_element": {"Ba": {"coordination": 6.4, "bond_A": 2.577, "bader_charge_e": 1.55}, "Hf": {"coordination": 5.7, "bond_A": 2.084, "bader_charge_e": 2.73}, "Zr": {"coordination": 5.5, "bond_A": 2.092, "bader_charge_e": 2.69}, "O": {"coordination": 2.8, "bond_A": 2.088, "bader_charge_e": -1.36}}, "mean_anion_shifts_from_fluorite_A": {"tetragonal_along_a": 0.473, "polar_along_c": -0.053, "antipolar_along_c": 0.311}}, "gap_eV": {"r²SCAN+rVV10": 4.35, "HSE06": 5.43}}}, "across the cation planes": {"motion": "The threefold oxygens go on through a plane of cations, by the Pbcm structure. That moves charge the opposite way to the other two routes.", "barrier_meV_per_formula_unit": {"r²SCAN+rVV10": 148.8, "r²SCAN": 159.9, "PBEsol": 150.4, "LDA": 147.2, "HSE06": 177.1}, "polarisation_uC_per_cm2": {"r²SCAN+rVV10": 64.2, "r²SCAN": 65.7, "PBEsol": 64.4, "LDA": 64.0}, "steepest_slope_as_a_field_there_and_back_MV_per_cm": {"r²SCAN+rVV10": [17.9, 17.0], "r²SCAN": [18.7, 17.7], "PBEsol": [18.7, 17.6], "LDA": [19.6, 18.3]}, "reversed_state's_energy_meV_per_formula_unit": {"r²SCAN+rVV10": -1.2, "r²SCAN": -1.2, "PBEsol": -0.8, "LDA": -1.3}, "r²SCAN+rVV10": {"anions'_mean_travel_against_the_cations_A": 0.669, "effective_charge_of_an_anion_over_that_travel_e": -2.05, "images": {"charge_switched_uC_per_cm2": [0.0, 17.9, 30.5, 45.8, 63.5, 81.1, 96.8, 110.2, 120.7, 128.4], "energy_meV_per_formula_unit": [0.0, 9.1, 39.8, 86.9, 130.6, 148.5, 130.3, 85.7, 38.2, 8.0, -1.2], "largest_force_left_eV_per_A": 0.07}}, "top": {"r²SCAN+rVV10": {"a_b_c_A": [5.289, 4.978, 5.003], "volume_per_cation_site_A3": 32.93, "by_element": {"Ba": {"coordination": 7.3, "bond_A": 2.621, "bader_charge_e": 1.52}, "Hf": {"coordination": 6.1, "bond_A": 2.111, "bader_charge_e": 2.71}, "Zr": {"coordination": 6.1, "bond_A": 2.128, "bader_charge_e": 2.67}, "O": {"coordination": 3.0, "bond_A": 2.105, "bader_charge_e": -1.35}}, "mean_anion_shifts_from_fluorite_A": {"tetragonal_along_a": 0.359, "polar_along_c": 0.612, "antipolar_along_c": 0.612}}, "gap_eV": {"r²SCAN+rVV10": 4.09, "HSE06": 5.14}}}}, "easiest_uniform_route": {"r²SCAN+rVV10": "with the layers changing roles or by the tetragonal structure (within 2 meV)", "r²SCAN": "with the layers changing roles", "note": "r²SCAN+rVV10 counts the second band with the layers changing roles. The other methods have only the first bands."}, "lowest_free_path_found": {"search": "PET-MAD relaxed 14 paths, towards 3 reversed states. The one that was kept, by its r²SCAN+rVV10 top, began as the route across the cation planes, taken by single rows of oxygen. It has 7 high summits in PET-MAD, of which r²SCAN+rVV10 refined 3. No path began from the second, lower band with the layers changing roles, which might have led to a lower one.", "barrier_meV_per_formula_unit": {"r²SCAN+rVV10": 51.4, "r²SCAN": 55.5, "PBEsol": 51.1, "LDA": 50.6, "HSE06": 61.8}, "PET-MAD": {"deepest_well_on_the_way_under_both_polar_states_meV_per_formula_unit": 13}, "r²SCAN+rVV10": {"barrier_eV_per_cell": 1.64, "barrier_over_the_lowest_uniform_one": 0.68, "rows_of_oxygen_at_the_top": {"under a fifth of the way": 0, "on their way": 3, "over four fifths of the way": 5}}, "top": {"r²SCAN+rVV10": {"a_b_c_A": [5.257, 4.997, 5.082], "volume_per_cation_site_A3": 33.37, "by_element": {"Ba": {"coordination": 7.0, "bond_A": 2.6, "bader_charge_e": 1.53}, "Hf": {"coordination": 6.6, "bond_A": 2.126, "bader_charge_e": 2.72}, "Zr": {"coordination": 6.6, "bond_A": 2.144, "bader_charge_e": 2.67}, "O": {"coordination": 3.3, "bond_A": 2.128, "bader_charge_e": -1.36}}, "mean_anion_shifts_from_fluorite_A": {"tetragonal_along_a": 0.328, "polar_along_c": 0.778, "antipolar_along_c": 0.774}}, "gap_eV": {"r²SCAN+rVV10": 4.51, "HSE06": 5.63}}}, "changes": {"from": "Hf0.75Zr0.25O2, stress-free", "the barrier to uniform reversal by the tetragonal structure, in meV per formula unit": {"r²SCAN+rVV10": 3.4, "r²SCAN": 0.9, "PBEsol": 0.6, "LDA": 2.8, "HSE06": -2.7, "methods_agree_on_the_sign": "no"}, "the barrier to uniform reversal with the layers changing roles, in meV per formula unit": {"r²SCAN+rVV10": 2.2, "r²SCAN": 3.5, "PBEsol": 0.7, "HSE06": 5.1, "methods_agree_on_the_sign": "too close to tell among these, but there is no value in LDA"}, "the barrier to uniform reversal across the cation planes, in meV per formula unit": {"r²SCAN+rVV10": -9.0, "r²SCAN": -11.7, "PBEsol": -10.9, "LDA": -9.9, "HSE06": -13.6, "methods_agree_on_the_sign": "yes"}, "the barrier on the lowest free path found, in meV per formula unit": {"r²SCAN+rVV10": -7.3, "r²SCAN": -7.8, "PBEsol": -7.0, "LDA": -7.1, "methods_agree_on_the_sign": "yes"}, "the polarisation that reverses by the tetragonal structure, in μC/cm²": {"r²SCAN+rVV10": -5.2, "r²SCAN": -5.3, "PBEsol": -5.3, "LDA": -5.6, "methods_agree_on_the_sign": "yes"}, "the polarisation that reverses across the cation planes, in μC/cm²": {"r²SCAN+rVV10": -3.6, "r²SCAN": -3.2, "PBEsol": -2.9, "LDA": -3.1, "methods_agree_on_the_sign": "yes"}}, "r²SCAN+rVV10_structure_at_the_top_by_the_tetragonal_structure": {"cell_A": [[10.459, 0.0, 0.0], [0.0, 10.17, 0.0], [0.0, 0.0, 10.181]], "fractional_positions": {"Ba": "0.9829 0.9811 0.0025", "Hf": "0.0032 0.0029 0.5278; 0.0114 0.2546 0.7774; 0.9958 0.4965 0.5167; 0.9954 0.7509 0.2794; 0.2670 0.0116 0.7790; 0.2402 0.2458 0.0266; 0.2413 0.2500 0.5216; 0.2699 0.5069 0.7842; 0.2464 0.7565 0.5231; 0.4935 0.0110 0.0293; 0.5018 0.2425 0.2776; 0.5111 0.2558 0.7744; 0.4944 0.5093 0.0297; 0.4879 0.5005 0.5223; 0.5091 0.7462 0.2808; 0.5113 0.7481 0.7689; 0.7541 0.0057 0.2800; 0.7536 0.0264 0.7600; 0.7354 0.2447 0.0288; 0.7490 0.2588 0.5210; 0.7660 0.5149 0.7791; 0.7398 0.7438 0.0357; 0.7544 0.7585 0.5293", "Zr": "0.9987 0.2415 0.2689; 0.9963 0.5058 0.0286; 0.0284 0.7269 0.7641; 0.2473 0.0000 0.2699; 0.2538 0.5042 0.2762; 0.2456 0.7457 0.0350; 0.4904 0.0033 0.5251; 0.7541 0.5013 0.2772", "O": "0.1424 0.1240 0.1539; 0.0968 0.1298 0.4001; 0.1547 0.1094 0.6397; 0.1230 0.1316 0.8842; 0.0820 0.3563 0.1246; 0.1500 0.3754 0.3842; 0.0835 0.3547 0.6218; 0.1686 0.3688 0.8787; 0.1407 0.6092 0.1481; 0.0986 0.6310 0.4031; 0.1549 0.6152 0.6507; 0.1194 0.6165 0.9024; 0.1118 0.8523 0.1612; 0.1516 0.8840 0.4039; 0.0952 0.8596 0.6365; 0.1706 0.8614 0.8803; 0.3886 0.1423 0.1452; 0.3490 0.1287 0.3962; 0.3992 0.1363 0.6481; 0.3628 0.1420 0.8988; 0.3332 0.3991 0.1238; 0.4022 0.3802 0.3845; 0.3343 0.3896 0.6324; 0.4218 0.4006 0.8768; 0.3924 0.6400 0.1522; 0.3496 0.6291 0.4017; 0.4040 0.6332 0.6495; 0.3652 0.6427 0.9007; 0.3422 0.9005 0.1222; 0.4010 0.8773 0.3867; 0.3461 0.8851 0.6369; 0.4362 0.9004 0.8725; 0.6343 0.1091 0.1492; 0.5993 0.1133 0.3953; 0.6441 0.1361 0.6428; 0.6059 0.1255 0.8968; 0.5796 0.3544 0.1260; 0.6533 0.3583 0.3762; 0.5880 0.3729 0.6290; 0.6691 0.3732 0.8798; 0.6378 0.6099 0.1521; 0.5994 0.6135 0.4002; 0.6565 0.6353 0.6542; 0.6115 0.6328 0.9027; 0.5828 0.8531 0.1227; 0.6537 0.8611 0.3847; 0.6024 0.8813 0.6426; 0.7286 0.8869 0.8967; 0.8702 0.1407 0.1551; 0.8493 0.1269 0.4038; 0.9015 0.1378 0.6450; 0.8503 0.1591 0.8812; 0.8319 0.3941 0.1213; 0.9003 0.3806 0.3827; 0.8343 0.3986 0.6274; 0.9243 0.4128 0.8655; 0.8921 0.6289 0.1533; 0.8475 0.6289 0.4026; 0.9057 0.6316 0.6439; 0.8689 0.6585 0.8988; 0.8344 0.8663 0.1582; 0.9026 0.8832 0.3940; 0.8519 0.8924 0.6427"}}, "notes_on_the_results": {"doubts": ["In LDA the band with the layers changing roles settled on another way than in r²SCAN+rVV10, so its top (70.8 meV per formula unit) isn't counted as this route's barrier."]}, "run_times": ["tighter r²SCAN+rVV10 relaxations of the phases in our DFT code, 5 runs (95 atoms): 61 to 104 s each on 8 vCPUs (AMD EPYC 9755).", "one route's r²SCAN+rVV10 relaxations and elastic bands in our DFT code, with starts and steps from PET-MAD, 5 runs (95 atoms): 618 to 1,114 s each on 8 vCPUs (AMD EPYC 9755, Intel Xeon 6975P-C).", "a search for paths with PET-MAD, and its r²SCAN+rVV10 saddles in our DFT code, 2 runs (95 atoms): 917 to 1,841 s each on 16 vCPUs (AMD EPYC 9755, Intel Xeon 6975P-C).", "r²SCAN+rVV10 single points in our DFT code, with a search for lower electronic states and Bader charges (95 atoms): 2,168 s on 8 vCPUs (AMD EPYC 9755).", "the phases, bands and saddle relaxed again in r²SCAN, in our DFT code, with steps from PET-MAD (95 atoms): 2,723 s on 8 vCPUs (AMD EPYC 9755).", "tighter r²SCAN relaxations of the phases in our DFT code (95 atoms): 364 s on 8 vCPUs (AMD EPYC 9755).", "r²SCAN single points in our DFT code, with a search for lower electronic states (95 atoms): 881 s on 8 vCPUs (AMD EPYC 9755).", "the phases, bands and saddle relaxed again in PBEsol, in our DFT code, with steps from PET-MAD (95 atoms): 1,346 s on 8 vCPUs (AMD EPYC 9755).", "tighter PBEsol relaxations of the phases in our DFT code (95 atoms): 223 s on 8 vCPUs (AMD EPYC 9755).", "PBEsol single points in our DFT code, with a search for lower electronic states (95 atoms): 295 s on 8 vCPUs (AMD EPYC 9755).", "the phases, bands and saddle relaxed again in LDA, in our DFT code, with steps from PET-MAD (95 atoms): 2,789 s on 8 vCPUs (AMD EPYC 9755).", "tighter LDA relaxations of the phases in our DFT code (95 atoms): 245 s on 8 vCPUs (AMD EPYC 9755).", "LDA single points in our DFT code, with a search for lower electronic states (95 atoms): 202 s on 8 vCPUs (AMD EPYC 9755).", "HSE06 single points in our DFT code, with a search for lower electronic states, 2 runs (95 atoms): 79 to 83 s each on one H100.", "r²SCAN+rVV10 single points in our DFT code, with a search for lower electronic states and Berry phases (95 atoms): 2,494 s on 8 vCPUs (AMD EPYC 9755).", "r²SCAN single points in our DFT code, with a search for lower electronic states and Berry phases (95 atoms): 2,376 s on 8 vCPUs (AMD EPYC 9755).", "PBEsol single points in our DFT code, with a search for lower electronic states and Berry phases (95 atoms): 607 s on 8 vCPUs (AMD EPYC 9755).", "LDA single points in our DFT code, with a search for lower electronic states and Berry phases (95 atoms): 893 s on 8 vCPUs (AMD EPYC 9755).", "r²SCAN+rVV10 single points in our DFT code, with a search for lower electronic states (95 atoms): 269 s on 8 vCPUs (AMD EPYC 9755)."]}